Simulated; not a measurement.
{"property": "how strain changes a hop's barrier", "host": "SiGe ordered as zinc blende", "formula": "SiGe", "defect": "an interstitial Br", "symbol": "Br_i", "method": "Plane-wave PAW DFT in our DFT code, in a supercell of 256 sites with one k-point away from Γ, Gaussian smearing of 0.01 eV and no symmetry, at 0 K and without vibrations, dispersion or spin–orbit coupling. The starts are the lowest form and the highest saddle of the lowest path for long-range travel that a search with elastic bands had found in r²SCAN, without strain and with an older build. r²SCAN relaxed the atoms to 0.005 eV/Å without strain, and to 0.01 at each strain of the series. The saddle, to twice those forces, came from a minimum-mode search that tested its curvature and order once but not its ends, and was mostly followed by relaxations across that mode and our own Newton steps along it. HSE06, PBEsol and DD-r²SCAN each moved the atoms again, without strain. Each method has its own lattice and elastic constants, and its cutoff's middle is 450 eV in r²SCAN, 390 eV in HSE06, 390 eV in PBEsol and 450 eV in DD-r²SCAN. DD-r²SCAN is a dielectric-dependent global hybrid on r²SCAN, whose 7.7% of exact exchange is the inverse of r²SCAN's optical permittivity. Each relaxed cell was searched for lower electronic states. A strained one starts from the unstrained structure and magnetic order, so another form may come lower under strain. Dipoles come from the stress less the perfect supercell's, averaged over the defect's own symmetry. Charged formation energies have Kumagai and Oba's correction, with r²SCAN's static permittivity and its slope in the strain. Their dipoles take the band edge's own slope, in place of the program's estimated offset. A barrier is a plain difference of energies.", "known_error": "This kind missed its check against measurements. The main methods missed five measured migration volumes, all small, by 93% of their mean size on average. Only one was in a host with a gap, germanium, where r²SCAN has the right sign but over twice the size. No saddle's anisotropy was checked. A migration volume can depend on the supercell's size, mostly in oxides and Ge. In r²SCAN a larger supercell changed 13 of 77 migration volumes by over 10% and 0.5 Å³, with a median of 19% among those. Ten of them were among the 32 in oxides, and two among the five in Ge.", "definitions": "Strain and stress are positive in tension. The conventional cell's a lies along x and its b in the plane of x and y, and tensors are listed as xx, yy, zz, yz, xz and xy. The elastic dipole is minus the formation energy's slope in the strain, with the atoms' chemical potentials fixed. The relaxation volume is that energy's slope in the pressure, where 1 Å³ is 6.24 meV/GPa. It's the crystal's change of volume at a fixed number of sites. An atom's listed neighbours are only its nearest, and may leave out bonds that are over about a tenth longer. A charged defect's values depend on where its electrons go, and have the Fermi level tied to the valence band's top unless they name the conduction band. Where a strain splits either edge, dipoles and slopes take its mean. The barrier is the saddle's energy over the lowest form's, which needn't lie beside it, and leaves out the defect's formation. The migration dipole is the saddle's less the mean over the lowest form's orientations, and a positive migration volume means that pressure raises the barrier. Under biaxial strain the crystal is a film on the named plane with a free face, and under uniaxial stress a bar along the named direction with free sides, both by linear elasticity. Slopes are for the printed orientation under each equivalent plane or direction. The series takes at each sign the one that lowers the energy most, as if the defect could turn, and does so for the form and the saddle separately, so it gives the easiest copy of this hop, which needn't be enough for long-range travel. The barrier's slopes hold only while a strain splits the lowest form's orientations by less than kT.", "notes": ["Another saddle on the path lay within 0.15 eV of this one, and could become the highest under strain.", "This charge needn't be the stable one at a given Fermi level.", "PBEsol has no value for the saddle, since an atom moved 0.88 Å from r²SCAN's structure.", "In r²SCAN the search for lower electronic states lowered the saddle by 0.11 eV, and the values are for that lower state.", "The test that the saddle is of first order didn't settle."], "host_crystal": {"space_group": "F-43m", "a_b_c_Å": {"r²SCAN": [5.547, 5.547, 5.547], "HSE06": [5.551, 5.551, 5.551], "PBEsol": [5.54, 5.54, 5.54], "DD-r²SCAN": [5.539, 5.539, 5.539]}, "volume_per_atom_Å3": {"r²SCAN": 21.33, "HSE06": 21.38, "PBEsol": 21.25, "DD-r²SCAN": 21.24}, "bulk_modulus_GPa": {"r²SCAN": 84, "HSE06": 85, "PBEsol": 81, "DD-r²SCAN": 87}, "elastic_constants_in_r²SCAN_GPa": {"C11": 149, "C12": 52, "C44": 77}, "band_gap_eV": {"r²SCAN": 0.77, "HSE06": 1.1, "PBEsol": 0.46, "DD-r²SCAN": 1.08}, "gap_under_pressure_meV_per_GPa": {"r²SCAN": -17.5, "HSE06": -17.6, "PBEsol": -19.4, "DD-r²SCAN": -16.5}}, "lowest_form": {"charge": 1, "net_spin_μB": 0, "structure_in_r²SCAN": {"point_group_within_0.04_Å": "1", "in_words": "One Br lies between the sites, with 1 Si at 2.26 Å and 1 Ge at 2.37 Å. One Si has 1 Br at 2.26 Å and 3 Ge at 2.35 to 2.45 Å, and lies 0.90 Å from a site of Si, which in the perfect crystal has 4 neighbours at a mean 2.40 Å. The host's other largest moves are Ge by 0.97 Å, Ge by 0.39 Å, Si by 0.34 Å and Si by 0.30 Å.", "nearest_atoms_Å": ["Si -0.92 -0.29 -0.59", "Br 0.92 0.29 0.59", "Ge -1.89 1.62 -1.56", "Ge 1.49 2.18 1.91", "Ge -1.96 -1.33 1.29", "Ge 0.92 -1.45 -1.72", "Si 2.60 0.28 2.96", "Si -0.48 -2.78 -3.03"]}, "Bader_charges_and_volumes_in_r²SCAN": "Br -0.67 e and 25.6 Å³; Si +0.53 e and 17.6 Å³; the perfect host's Ge -0.35 e and 23.4 Å³; the perfect host's Si +0.35 e and 19.2 Å³", "elastic_dipole_eV": {"r²SCAN": [15.2, 15.3, 15.0, 8.8, 8.0, 6.9], "HSE06": [14.6, 14.9, 14.6, 8.5, 7.8, 6.7], "PBEsol": [13.4, 13.5, 13.1, 7.6, 6.9, 5.9], "DD-r²SCAN": [15.4, 15.5, 15.2, 9.0, 8.2, 7.0]}, "relaxation_volume_Å3": {"r²SCAN": 28.8, "HSE06": 27.6, "PBEsol": 26.4, "DD-r²SCAN": 28.4}, "relaxation_volume_with_the_Fermi_level_at_the_conduction_band_Å3": {"r²SCAN": 26.0, "HSE06": 24.8, "PBEsol": 23.3, "DD-r²SCAN": 25.7}}, "saddle": {"charge": 1, "net_spin_μB": 0, "structure_in_r²SCAN": {"point_group_within_0.04_Å": "m", "in_words": "One Br lies between the sites, with 1 Ge at 2.36 Å, 1 Si at 2.43 Å and 1 Si at 2.59 Å. One Ge has 2 Si at 2.30 Å and 1 Br at 2.36 Å, and lies 1.01 Å from a site of Ge, which in the perfect crystal has 4 neighbours at a mean 2.40 Å. The host's other largest moves are Si by 0.70 Å, Si by 0.56 Å, Si by 0.36 Å and Si by 0.36 Å. The largest moments, in μB, are -0.45 on Ge, 0.29 on Si and 0.17 on Si.", "nearest_atoms_Å": ["Ge -1.18 0.01 -0.01", "Br 1.18 -0.01 0.01", "Si -1.81 -1.46 -1.66", "Si -1.81 1.66 1.46", "Si 1.64 -1.70 1.70", "Si 1.50 1.81 -1.81"]}, "Bader_charges_and_volumes_in_r²SCAN": "Br -0.64 e and 24.8 Å³; Ge -0.27 e and 23.7 Å³", "elastic_dipole_eV": {"r²SCAN": [22.2, 14.6, 14.6, -3.4, 1.8, -1.8], "HSE06": [21.3, 14.4, 14.4, -3.4, 3.0, -3.0], "DD-r²SCAN": [22.5, 14.8, 14.8, -3.5, 2.0, -2.0]}, "relaxation_volume_Å3": {"r²SCAN": 32.5, "HSE06": 31.3, "DD-r²SCAN": 32.2}, "relaxation_volume_with_the_Fermi_level_at_the_conduction_band_Å3": {"r²SCAN": 29.7, "HSE06": 28.5, "DD-r²SCAN": 29.5}}, "hop": {"largest_moves_between_its_ends": "Ge by (0.0, 1.1, -1.1) Å and Br by (0.0, -0.8, 0.8) Å", "barrier_eV": {"r²SCAN": 1.62, "HSE06": 1.77, "DD-r²SCAN": 1.66}, "migration_dipole_eV": {"r²SCAN": [7.0, -0.6, -0.6, -3.4, 1.8, -1.8], "HSE06": [6.6, -0.3, -0.3, -3.4, 3.0, -3.0], "DD-r²SCAN": [7.2, -0.5, -0.5, -3.5, 2.0, -2.0]}, "migration_volume_Å3": {"r²SCAN": 3.7, "HSE06": 3.7, "DD-r²SCAN": 3.8}, "slopes_of_the_barrier": {"meV_per_%_of_biaxial_strain": {"(0 0 1), (0 1 0)": {"r²SCAN": -68, "HSE06": -65, "DD-r²SCAN": -70}, "(1 0 0)": {"r²SCAN": 61, "HSE06": 53, "DD-r²SCAN": 61}}, "meV_per_%_of_strain_under_uniaxial_stress": {"[1 1 0], [1 0 -1]": {"r²SCAN": -14, "HSE06": 0, "DD-r²SCAN": -14}, "[1 -1 0], [1 0 1]": {"r²SCAN": -52, "HSE06": -62, "DD-r²SCAN": -54}, "[0 1 1]": {"r²SCAN": 64, "HSE06": 61, "DD-r²SCAN": 66}, "[0 1 -1]": {"r²SCAN": -6, "HSE06": -10, "DD-r²SCAN": -7}}}, "classical_rates_with_an_assumed_prefactor_of_1e13_per_s": {"at_400_°C": {"log10_of_hops_per_s": {"r²SCAN": 0.9, "HSE06": -0.2, "DD-r²SCAN": 0.5}, "factor_at_1_GPa_of_pressure": {"r²SCAN": 0.67, "HSE06": 0.67, "DD-r²SCAN": 0.67}, "range_of_the_methods_in_decades": 1.1}, "at_1000_°C": {"log10_of_hops_per_s": {"r²SCAN": 6.6, "HSE06": 6.0, "DD-r²SCAN": 6.4}, "factor_at_1_GPa_of_pressure": {"r²SCAN": 0.81, "HSE06": 0.81, "DD-r²SCAN": 0.81}, "range_of_the_methods_in_decades": 0.6}}}, "agreement_of_the_methods": "Each of the defect's volumes and slopes has 3 to 4 methods. Of the 11 that aren't close to zero, they differ on the sign of 1 (the uniaxial slope for the barrier on [1 1 0]), and their range is a median 8% of the largest size. A repeat with r²SCAN in VASP gave no value of the migration volume. Its run didn't finish.", "series_in_r²SCAN": {"hydrostatic_pressure": {"volume_change_%": [-1.5, 0.0, 1.5], "pressure_GPa": [1.31, 0.0, -1.22], "lowest_form": {"mean_distance_from_Br_to_its_1_nearest_Si_Å": [2.259, 2.264, 2.268]}, "saddle": {"mean_distance_from_Br_to_its_1_nearest_Ge_Å": [2.352, 2.358, 2.364]}, "barrier_eV": [1.647, 1.617, 1.588]}, "biaxial_strain_on_(0 0 1)_unless_another_is_named": {"strain_%": [-2.0, -1.0, 0.0, 1.0, 2.0], "stress_GPa": [-3.53, -1.7, 0.0, 1.59, 3.07], "volume_change_per_unit_strain": 1.3, "lowest_form": {"plane": ["(0 1 0)", "(0 1 0)", null, "(0 0 1)", "(0 0 1)"], "mean_distance_from_Br_to_its_1_nearest_Si_Å": [2.258, 2.26, 2.264, 2.269, 2.274]}, "saddle": {"plane": ["(1 0 0)", "(1 0 0)", null, "(0 0 1)", "(0 0 1)"], "mean_distance_from_Br_to_its_1_nearest_Ge_Å": [2.356, 2.356, 2.358, 2.365, 2.374]}, "barrier_eV": [1.477, 1.553, 1.617, 1.55, 1.478]}, "uniaxial_stress_along_[1 1 0]_unless_another_is_named": {"strain_%": [-1.0, 0.0, 1.0], "stress_GPa": [-1.63, 0.0, 1.55], "volume_change_per_unit_strain": 0.63, "lowest_form": {"direction": ["[0 1 -1]", null, "[0 1 1]"], "mean_distance_from_Br_to_its_1_nearest_Si_Å": [2.261, 2.264, 2.264]}, "saddle": {"direction": ["[0 1 1]", null, "[1 -1 0]"], "mean_distance_from_Br_to_its_1_nearest_Ge_Å": [2.356, 2.358, 2.365]}, "barrier_eV": [1.644, 1.617, 1.648]}}, "run_times": ["r²SCAN relaxation and search for lower states of the perfect supercell, in our DFT code (256 atoms): 131 s on 32 vCPUs (AMD EPYC).", "r²SCAN relaxation and search for lower states, in our DFT code (257 atoms): 295 s on 32 vCPUs (AMD EPYC).", "r²SCAN relaxations and searches for lower states under strain of the perfect supercell, in our DFT code, 7 runs (256 atoms): 213 to 484 s each on 32 vCPUs (AMD EPYC).", "r²SCAN relaxations and searches for lower states under strain, in our DFT code (257 atoms): 1,965 s on 32 vCPUs (Intel Xeon).", "r²SCAN saddle search and search for lower states, in our DFT code (257 atoms): 4,849 s on 32 vCPUs (AMD EPYC).", "r²SCAN saddle searches and searches for lower states under strain, in our DFT code (257 atoms): 4,505 s on 32 vCPUs (Intel Xeon).", "HSE06 relaxation and search for lower states of the perfect supercell, in our DFT code (256 atoms): 55 s on one H200.", "HSE06 relaxation and search for lower states, in our DFT code (257 atoms): 58 s on one H200.", "HSE06 saddle search and search for lower states, in our DFT code (257 atoms): 97 s on one H200.", "PBEsol relaxation and search for lower states of the perfect supercell, in our DFT code (256 atoms): 169 s on 16 vCPUs (AMD EPYC).", "PBEsol relaxation and search for lower states, in our DFT code (257 atoms): 210 s on 16 vCPUs (AMD EPYC).", "PBEsol saddle search and search for lower states, in our DFT code (257 atoms): 4,314 s on 16 vCPUs (Intel Xeon).", "DD-r²SCAN relaxation and search for lower states of the perfect supercell, in our DFT code (256 atoms): 74 s on one H200.", "DD-r²SCAN relaxation and search for lower states, in our DFT code (257 atoms): 73 s on one H200.", "DD-r²SCAN saddle search and search for lower states, in our DFT code (257 atoms): 84 s on one H200."]}